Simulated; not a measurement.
{"formula": "Zr5Ge2Sb", "space_group": "I4/mcm", "property": "Mössbauer parameters", "of": {"nucleus": "121Sb"}, "method": {"name": "r²SCAN", "program": "dft", "known_error": "In our tests its isomer shifts missed 16 measured ones by 0.5 mm/s on average, and its quadrupole couplings missed 83 measured ones of various elements, three of them Sb's, by 10% in the median."}, "notes": ["The parameters are for atoms at rest. Velocities are for the γ ray of 37.13 keV. The coupling is eQVzz, for the ground level's tabulated quadrupole moment Q of −543 mb (Stone, IAEA, INDC(NDS)-0833, 2021).", "The isomer shift is against InSb, from the density at the nucleus by a straight line that is fitted to the measured shifts of 16 sites. In our tests that line put InSb itself at +0.47 mm/s, and not at zero. How well it ranks similar crystals hasn't been tested.", "Spin–orbit coupling is left out, which can move the gradients at and beside Sb. In our tests it moved some heavy elements' by next to nothing, and Bi's in Bi₂Se₃ by over half."], "values": {"sites": {"Sb": {"isomer_shift_mm_per_s": 2.38, "quadrupole_coupling_mm_per_s": -2.73, "Vzz_1e21_V_per_m2": 6.22, "asymmetry": 0, "Vzz_axis": "along c (towards a neighbouring Zr)"}}}, "structure": {"cell": {"a": 7.156, "c": 12.89}, "sites": [["Zr", "4c", 0, 0, 0], ["Zr", "16l", 0.1608, 0.6608, 0.1458], ["Ge", "8h", 0.3627, 0.8627, 0], ["Sb", "4a", 0, 0, 0.25]], "relaxed_in": "r²SCAN", "starting_structure": "a calculated one from the Alexandria database"}, "ground_state": {"method": "r²SCAN", "program": "dft", "energy_above_hull_meV_per_atom": 0, "magnetic_order": "none"}, "notes_on_the_results": {"notes": ["By Löwdin's projections, Sb's valence shell holds 1.45 s and 3.73 p electrons, of which the p orbital along the axis of Vzz holds 1.23 electrons, and the two across it 1.25 each on average. These counts move charge from anions to cations, so they compare only between sites with like neighbours, and to about 0.03 electron. In our tests an imbalance of under 0.2 electron followed the gradient poorly. In a few test crystals an s electron was worth about −19 mm/s of shift, and a p electron +1."]}, "run_times": {"this_property": ["r²SCAN single point with electric field gradients (16 atoms, 600 k-points): 15 s on 16 vCPUs (AMD EPYC).", "r²SCAN single point with electric field gradients (16 atoms, 288 k-points): 23 s on 4 vCPUs (AMD EPYC).", "r²SCAN single point (16 atoms, 288 k-points): 40 s on 4 vCPUs (AMD EPYC).", "Together these used 8.2 vCPU-minutes."]}}